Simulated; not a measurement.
{"formula": "Y2ScInN", "space_group": "P4/mmm", "property": "orbital make-up of the electronic states", "method": {"name": "r²SCAN, with Löwdin's projections of the states", "program": "our DFT code", "known_error": "In our tests on 61 crystals, our DFT code and VASP agreed within 0.05 eV on a centre and 1 point on a share nine times in ten, but another choice of orbitals often changes a share by 10 to 60% of itself, and typically moves a centre by 0.1 eV, or by 0.3 for an early metal's d and 0.7 for a metal's p."}, "notes": ["Our DFT code projects the states on free atoms' orbitals, made orthogonal by Löwdin's method, and our own script averages over energy, so counts and shares are approximate.", "A shell's centre is the mean energy of the middle 80% of its filled states, over all its element's atoms, and its marks are the means around their 10% and 90% points. Its count includes its share of the bonds, so a formally empty shell has one too.", "What a shell has below the lowest energy that is counted, as in the 2s bands of N, O and F, is left out, so its count can be short.", "Energies are from the Fermi level, and states are counted down to −12 eV, or −17 for In 5s. A shell may have gaps between its marks, so its centre is a mean and needn't be a level. Weight in a distant band can pull a mark far out, and the centre too.", "Densities of states are of both spins, and are converged to about 5%, except beside narrow peaks and in dips. Those at the Fermi level are averaged over about 0.1 eV, so beside a steep edge they take in its tail.", "The rest of the states lies in shells that aren't named, such as most elements' outer s, or in no orbital, as between the atoms. Most metals' empty p shells aren't projected on, so their neighbours' counts and shares take in part of that weight.", "The d shells of Y and Sc are wide enough to take in part of the neighbours' states, so their weight in the filled states and at the Fermi level can be too high.", "These states are calculated without spin–orbit coupling, which would split In 5p."], "values": {"filled_shells": {"Y 4d": {"electrons_per_atom": 1.9, "centre_eV": -2.46, "lower_mark_eV": -5.4, "upper_mark_eV": -0.4}, "Sc 3d": {"electrons_per_atom": 1.6, "centre_eV": -2.12, "lower_mark_eV": -5.0, "upper_mark_eV": -0.2}, "In 5s": {"electrons_per_atom": 1.1, "centre_eV": -6.14, "lower_mark_eV": -6.8, "upper_mark_eV": -4.6}, "In 5p": {"electrons_per_atom": 2.6, "centre_eV": -1.95, "lower_mark_eV": -3.5, "upper_mark_eV": -1.2}, "N 2p": {"electrons_per_atom": 4.2, "centre_eV": -4.16, "lower_mark_eV": -5.1, "upper_mark_eV": -3.1}}, "states_at_the_fermi_level_per_eV_per_atom": 0.46, "mean_states_per_eV_per_atom_in_ranges_from_the_fermi_level": {"−1.5 to 0 eV": 0.37, "−0.3 to 0 eV": 0.41, "0 to 0.3 eV": 0.55, "0 to 1.5 eV": 0.86}, "shares_at_the_fermi_level_percent": {"Y 4d": 56, "Sc 3d": 39, "N 2p": 1, "In 5p": 1, "the rest": 4}, "states_at_the_fermi_level_per_eV_per_atom_of_its_element": {"Y 4d": 0.64, "Sc 3d": 0.9, "In 5s": 0.002, "In 5p": 0.013, "N 2p": 0.032}}, "structure": {"cell": {"a": 4.802, "c": 4.503}, "sites": [["Y", "2e", 0, 0.5, 0.5], ["Sc", "1a", 0, 0, 0], ["In", "1c", 0.5, 0.5, 0], ["N", "1b", 0, 0, 0.5]], "relaxed_in": "r²SCAN", "starting_structure": "a calculated one from the Alexandria database"}, "ground_state": {"method": "r²SCAN", "program": "our DFT code", "energy_above_hull_meV_per_atom": 23, "magnetic_order": "none"}, "notes_on_the_results": {"notes": ["Within 1.5 eV of the Fermi level the density of states, per eV and atom and averaged over about 0.1 eV, is highest (1.58) at +1.20 eV. Within 1.5 eV of the Fermi level it is lowest (0.078) at −0.70 eV."]}, "run_times": {"this_property": ["Our DFT code, r²SCAN single point with density of states (5 atoms, 8×8×8 k-mesh, 2,940-point k-mesh for the density of states): 24 s on 4 vCPUs (AMD EPYC)."]}}